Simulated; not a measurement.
{"formula": "Y2AuGa2", "space_group": "C2/m", "property": "orbital make-up of the electronic states", "method": {"name": "r²SCAN, with Löwdin's projections of the states", "program": "our DFT code", "known_error": "In our tests on 61 crystals, our DFT code and VASP agreed within 0.05 eV on a centre and 1 point on a share nine times in ten, but another choice of orbitals often changes a share by 10 to 60% of itself, and typically moves a centre by 0.1 eV, or by 0.3 for an early metal's d and 0.7 for a metal's p."}, "notes": ["Our DFT code projects the states on free atoms' orbitals, made orthogonal by Löwdin's method, and our own script averages over energy, so counts and shares are approximate.", "A shell's centre is the mean energy of the middle 80% of its filled states, over all its element's atoms, and its marks are the means around their 10% and 90% points. Its count includes its share of the bonds, so a formally empty shell has one too.", "Energies are from the Fermi level, and states are counted down to −12 eV, or −17 for Y 4d, Ga 4s and Ga 4p. A shell may have gaps between its marks, so its centre is a mean and needn't be a level. Weight in a distant band can pull a mark far out, and the centre too.", "Densities of states are of both spins, and are converged to about 5%, except beside narrow peaks and in dips. Those at the Fermi level are averaged over about 0.1 eV, so beside a steep edge they take in its tail.", "The rest of the states lies in shells that aren't named, such as most elements' outer s, or in no orbital, as between the atoms. Most metals' empty p shells aren't projected on, so their neighbours' counts and shares take in part of that weight.", "The d shell of Y is wide enough to take in part of the neighbours' states, so its weight in the filled states and at the Fermi level can be too high.", "These states are calculated without spin–orbit coupling, which would split Au 5d."], "structure": {"cell": {"a": 10.63, "b": 4.398, "c": 10.575, "beta": 117.55}, "sites": [["Y", "4i", 0.0164, 0, 0.3302], ["Y", "4i", 0.186, 0, 0.1085], ["Au", "4i", 0.2724, 0, 0.6628], ["Ga", "4i", 0.3632, 0, 0.4426], ["Ga", "4i", 0.4732, 0, 0.1083]], "relaxed_in": "r²SCAN", "starting_structure": "a calculated one from the Alexandria database"}, "values": {"filled_shells": {"Y 4d": {"electrons_per_atom": 2.0, "centre_eV": -2.15, "lower_mark_eV": -6.4, "upper_mark_eV": -0.3}, "Au 5d": {"electrons_per_atom": 9.5, "centre_eV": -5.2, "lower_mark_eV": -6.1, "upper_mark_eV": -4.2}, "Ga 4s": {"electrons_per_atom": 1.2, "centre_eV": -6.48, "lower_mark_eV": -8.6, "upper_mark_eV": -2.6}, "Ga 4p": {"electrons_per_atom": 2.5, "centre_eV": -2.26, "lower_mark_eV": -6.1, "upper_mark_eV": -0.5}}, "states_at_the_fermi_level_per_eV_per_atom": 0.39, "mean_states_per_eV_per_atom_in_ranges_from_the_fermi_level": {"−1.5 to 0 eV": 0.66, "−0.3 to 0 eV": 0.45, "0 to 0.3 eV": 0.37, "0 to 1.5 eV": 0.52}, "shares_at_the_fermi_level_percent": {"Y 4d": 58, "Ga 4p": 29, "Au 5d": 4, "Ga 4s": 1, "the rest": 7}, "states_at_the_fermi_level_per_eV_per_atom_of_its_element": {"Y 4d": 0.57, "Au 5d": 0.076, "Ga 4s": 0.012, "Ga 4p": 0.28}}, "ground_state": {"method": "r²SCAN", "program": "our DFT code", "energy_above_hull_meV_per_atom": 17, "magnetic_order": "none"}, "notes_on_the_results": {"notes": ["Within 1.5 eV of the Fermi level the density of states, per eV and atom and averaged over about 0.1 eV, is highest (0.95) at +0.45 eV. It stays above half of that from +0.28 to +0.72 eV. Within 1.5 eV of the Fermi level it is lowest (0.37) at +0.15 eV."]}, "run_times": {"this_property": ["Our DFT code, r²SCAN single point with density of states (10 atoms, 9×9×9 k-mesh, 17×17×17 k-mesh for the density of states): 1.9 min on 16 vCPUs (AMD EPYC)."]}}